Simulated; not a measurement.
{"formula": "MgZnNiF6", "space_group": "P-31c", "property": "altermagnetism and spin splitting", "method": {"name": "r²SCAN+U (U = 2.4 eV on Ni)", "program": "dft", "known_error": "Its classing of a given order agreed with a second analysis for all 137 antiferromagnets in our tests, and r²SCAN overstated the largest splitting by 40% in the one metal that we set against photoemission (Yang et al., arXiv:2405.12575)."}, "notes": ["These values belong to the calculated collinear order, which may well not be the real one, and another order would have others.", "In the calculated order, spins are opposed in all of the Ni–Ni pairs at 4.38 Å and in none at 5.09 Å. The real crystal's pattern can be another.", "A mean splitting is over a k-mesh with points where symmetry allows no splitting, which in our tests made it typically 5% too low, and can hide most of a small one.", "The remaining notes are on the crystal's structure and ground state.", "In our tests on five chlorides and bromides, the gap in r²SCAN with a U was up to 1.5 eV too narrow. We have tested no fluoride, whose gap may be several eV too narrow.", "r²SCAN+U can choose the wrong magnetic order, or give one to a crystal that really has none."], "caution": "Some of these results are doubtful; see the notes after them.", "values": {"is_altermagnet": true, "largest_spin_moment_within_a_sphere_μB": 1.77, "wave_type": "g", "mean_splitting_in_the_top_1_eV_of_filled_states_eV": 0.014, "mean_splitting_in_the_bottom_1_eV_of_empty_states_eV": 0.004, "largest_splitting_in_those_filled_states_eV": 0.088, "is_clearly_below_other_sorts_of_order": false, "best_other_order_less_best_altermagnet_meV_per_magnetic_atom": 0.3}, "structure": {"cell": {"a": 5.09, "c": 8.765}, "sites": [["Mg", "2c", "1/3", "2/3", 0.25], ["Zn", "2d", "2/3", "1/3", 0.25], ["Ni", "2b", 0, 0, 0], ["F", "12i", 0.0068, 0.3361, 0.1286]], "relaxed_in": "r²SCAN+U (U = 2.4 eV on Ni)", "starting_structure": "a calculated one from the Alexandria database"}, "ground_state": {"method": "r²SCAN+U", "program": "dft", "energy_above_hull_meV_per_atom": 41, "magnetic_order": "antiferromagnetic"}, "notes_on_the_results": {"notes": ["It is an altermagnet, of g-wave type. No translation or inversion takes one spin's atoms to the other's, but a twofold rotation does. So the two spins' bands are split, with a sign that changes across four surfaces through Γ. Of the orders that were searched, the best that isn't an altermagnet lies within 0.5 meV per Ni of it, which is too close to rank. That compares the best order of each sort on the structure and k-points of the search's rougher runs, and so leaves out what each gains by relaxing. An order that alternates from cell to cell is no altermagnet. For each of the 3 distinct ways to double the cell, the one that is most like this order was also run, with no atom moved from this order's own relaxed structure. The lowest of those, which alternates across the (101) planes, lies within 0.5 meV per Ni of it, which is too close to rank. The energy that is given for the best other order counts the lowest of the doubled cells too.", "The splittings leave out spin–orbit coupling, and are between each band and the same band of the other spin at its k-point. The largest splitting found in the top 1 eV of the filled states is 0.088 eV, between −0.24 and −0.15 eV from the valence top, at a point near k = (0.38, 0, 0.3). Bands are paired in order of energy, which understates a splitting where they cross. Here k is in the reciprocal axes of the conventional cell."]}, "run_times": {"this_property": ["r²SCAN+U single point, 4 runs (spin-polarised): from 10 s (18 atoms, 144 k-points) to 31 s (36 atoms, 72 k-points) on 16 vCPUs (AMD EPYC), summing to 83 s."]}}